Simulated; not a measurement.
{"formula": "Cs3KCu2As2", "space_group": "Pm", "property": "orbital make-up of the electronic states", "method": {"name": "r²SCAN+rVV10, with Löwdin's projections of the states", "program": "our DFT code", "known_error": "In our tests on 61 crystals, our DFT code and VASP agreed within 0.05 eV on a centre and 1 point on a share nine times in ten, but another choice of orbitals often changes a share by 10 to 60% of itself, and typically moves a centre by 0.1 eV, or by 0.3 for an early metal's d and 0.7 for a metal's p."}, "notes": ["Our DFT code projects the states on free atoms' orbitals, made orthogonal by Löwdin's method, and our own script averages over energy, so counts and shares are approximate.", "A shell's centre is the mean energy of the middle 80% of its filled states, over all its element's atoms, and its marks are the means around their 10% and 90% points. Its count includes its share of the bonds, so a formally empty shell has one too.", "The shares of the highest filled and the lowest empty state are means over any states that are degenerate with them. Those within 0.3 eV can differ, since a flatter band nearby can outweigh that state.", "The empty d shell of Cs isn't projected on, so the other atoms' shares take in part of that weight.", "These states are calculated without spin–orbit coupling, which would split Cs 5p."], "caution": "Some of these results are doubtful; see the notes after them.", "values": {"filled_shells": {"Cs 5p": {"electrons_per_atom": 5.9, "centre_eV": -9.94, "lower_mark_eV": -10.7, "upper_mark_eV": -9.2}, "K 3p": {"electrons_per_atom": 6.0, "centre_eV": -15.37, "lower_mark_eV": -15.4, "upper_mark_eV": -15.3}, "Cu 3d": {"electrons_per_atom": 9.8, "centre_eV": -2.11, "lower_mark_eV": -2.9, "upper_mark_eV": -1.3}, "As 4s": {"electrons_per_atom": 1.7, "centre_eV": -9.89, "lower_mark_eV": -10.8, "upper_mark_eV": -7.3}, "As 4p": {"electrons_per_atom": 4.6, "centre_eV": -1.63, "lower_mark_eV": -3.4, "upper_mark_eV": -0.4}}, "shares_within_0.3_eV_of_the_valence_band_top_percent": {"As 4p": 62, "Cu 3d": 23, "the rest": 15}, "shares_within_0.3_eV_of_the_conduction_band_bottom_percent": {"As 4p": 6, "As 4s": 2, "Cu 3d": 1, "the rest": 92}, "shares_of_the_highest_filled_state_percent": {"As 4p": 66, "Cu 3d": 21, "the rest": 13}, "shares_of_the_lowest_empty_state_percent": {"As 4p": 5, "As 4s": 2, "the rest": 93}}, "structure": {"cell": {"a": 6.254, "b": 6.167, "c": 7.125, "beta": 110.32}, "sites": [["Cs", "1a", 0, 0, 0], ["Cs", "1a", 0.3575, 0, 0.6806], ["Cs", "1b", 0.1023, 0.5, 0.3389], ["K", "1b", 0.7605, 0.5, 0.6531], ["Cu", "2c", 0.5516, 0.2432, 0.1785], ["As", "1a", 0.7583, 0, 0.4198], ["As", "1b", 0.3761, 0.5, 0.936]], "relaxed_in": "r²SCAN+rVV10", "starting_structure": "a calculated one from the Open Quantum Materials Database"}, "ground_state": {"method": "r²SCAN+rVV10", "program": "our DFT code", "energy_above_hull_meV_per_atom": 13, "magnetic_order": "none"}, "notes_on_the_results": {"notes": ["Energies are from the valence-band top, and states are counted down to −12 eV, or −17 for Cs 5p, K 3p, As 4s and As 4p. A shell may have gaps between its marks, so its centre is a mean and needn't be a level. Weight in a distant band can pull a mark far out, and the centre too.", "The highest energy at which Cs 5p holds most of the states is −8.96 eV, and the next band begins 5.30 eV above that. The highest energy at which K 3p holds most of the states is −15.31 eV, and the next band begins 4.30 eV above that.", "The rest of the states lies in shells that aren't named, such as most elements' outer s, or in no orbital, as between the atoms. At the conduction-band bottom it is so large that the named shells are a poor description. Most metals' empty p shells aren't projected on, so their neighbours' counts and shares take in part of that weight.", "The remaining notes are on the crystal's structure and ground state.", "The crystal's relaxation moved far from the starting structure.", "At its size, the gap in r²SCAN+rVV10 is typically 20 to 40% too narrow, by our tests, and can be under half the real one."]}, "run_times": {"this_property": ["Our DFT code, r²SCAN+rVV10 single point with density of states (8 atoms, 80 k-points, 810-point k-mesh for the density of states): 82 s on 16 vCPUs (Intel Xeon)."]}}